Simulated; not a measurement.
{"formula": "BP", "space_group": "F-43m", "property": "the elastic constants, and the bulk, shear and Young's moduli", "method": {"name": "small strains, starting from the crystal as relaxed in optB86b-vdW", "program": "VASP 6.6.1", "run_in": "optB86b-vdW", "as_run": ["VASP strained the relaxed crystal, in optB86b-vdW."], "in_general": "The cell is strained slightly along each independent direction, its atoms are relaxed, and the elastic constants are read from the stresses, in the ground state's own method and magnetic order. The moduli are Hill's means for a dense polycrystal at 0 K. They say how a perfect crystal gives at first, and nothing of when it yields or breaks. Our DFT code, VASP or ABINIT gives the forces and stresses, and our own scripts fit the constants to them. Outside our DFT code they also relax the atoms, and they correct VASP's stress for its cutoff."}, "notes": ["VASP strained the relaxed crystal, in optB86b-vdW."], "values": {"bulk_modulus_in_GPa": 163, "shear_modulus_in_GPa": 162, "Young's_modulus_in_GPa": 364}, "structure": {"cell": {"a": 4.545}, "sites": [["B", "4a", 0, 0, 0], ["P", "4c", 0.25, 0.25, 0.25]], "relaxed_in": "optB86b-vdW", "starting_structure": "a measured one from the Crystallography Open Database"}, "notes_on_the_results": {"notes": ["Elastic constants in GPa (atoms relaxed under strains of about 1%): C₁₁ = 339, C₁₂ = 75.2, C₄₄ = 185.", "A polycrystal, by Hill's mean: bulk modulus 163 GPa, shear modulus 162 GPa, Young's modulus 364 GPa, Poisson's ratio 0.13."]}, "run_times": {"this_calculation": ["The learned potential PET-OMat, finite-difference Hessian to precondition DFT's relaxation, 2 runs (2 atoms): 10 s each on 4 vCPUs (AMD EPYC).", "VASP, optB86b-vdW relaxation in a fixed cell for the elastic constants, 2 runs (2 atoms, 9×9×9 k-mesh, 2 steps): 15 to 20 s each on 16 vCPUs (AMD EPYC).", "Together these used 11 vCPU-minutes."]}}